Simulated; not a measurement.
{"formula": "Ag2NiGaF7", "space_group": "Imma", "property": "electric field gradients and quadrupole couplings", "method": {"name": "r²SCAN+U (U = 2.4 eV on Ni)", "program": "our DFT code", "known_error": "In our tests on 74 crystals, none a known magnet or with a U, 83 quadrupole couplings lay typically 10% from the measured ones, but small ones can be far off, and in four salts with nearly degenerate d orbitals Fe's Mössbauer splittings were mostly 1.6 to 3 times too large."}, "notes": ["The gradients are for atoms at rest. Vzz is the tensor's principal value of largest size. A coupling is the size of eQVzz/h, for the isotope's tabulated quadrupole moment Q (Stone, IAEA, INDC(NDS)-0833, 2021). A site's number counts its element's sites in the structure's order.", "The gradient at Ni is less sure than the known error says. In our repeats of gradients over 0.3 × 10²¹ V/m² that passed our other checks, our DFT code's and VASP's sizes differed by over a quarter at 17 of 48 sites of Ni and 12 of 44 of Ir, against 4% of all others.", "The gradients are those of the magnetic state, whose order, uneven filling of the orbitals or slight distortion can give a site a gradient or an asymmetry that the structure's symmetry forbids. Where it makes a site's atoms differ, the largest is given. An NQR line leaves out the hyperfine field of that order, which would split it.", "The remaining notes are on the crystal's structure and ground state.", "In our tests on five chlorides and bromides, the gap in r²SCAN with a U was up to 1.5 eV too narrow. We have tested no fluoride, whose gap may be several eV too narrow.", "r²SCAN+U can choose the wrong magnetic order, or give one to a crystal that really has none."], "caution": "Some of these results are doubtful; see the notes after them.", "structure": {"cell": {"a": 7.264, "b": 10.22, "c": 7.688}, "sites": [["Ag", "4a", 0, 0, 0], ["Ag", "4c", 0.25, 0.25, 0.25], ["Ni", "4d", 0.25, 0.25, 0.75], ["Ga", "4b", 0, 0, 0.5], ["F", "4e", 0, 0.25, 0.8532], ["F", "8h", 0, 0.0906, 0.2832], ["F", "16j", 0.1892, 0.114, 0.5715]], "relaxed_in": "r²SCAN+U (U = 2.4 eV on Ni)", "starting_structure": "a calculated one from the Materials Cloud three-dimensional crystals database, as copied in the data set Massive Atomic Diversity"}, "values": {"sites": {"Ag1": {"Vzz_1e21_V_per_m2": -3.83, "asymmetry": 0.86}, "Ag2": {"Vzz_1e21_V_per_m2": 7.31, "asymmetry": 0.2}, "Ni": {"Vzz_1e21_V_per_m2": -2.57, "asymmetry": 0.05, "isotope": "61Ni", "quadrupole_coupling_size_MHz": 10.1, "highest_NQR_line_MHz": 5.03}, "Ga": {"Vzz_1e21_V_per_m2": 1.38, "asymmetry": 0.32, "Vzz_axis": "at 68° to its shortest bond (to F)", "isotope": "69Ga", "quadrupole_coupling_size_MHz": 5.7, "highest_NQR_line_MHz": 2.9}, "F1": {"Vzz_1e21_V_per_m2": 7.32, "asymmetry": 0.28}, "F2": {"Vzz_1e21_V_per_m2": 7.65, "asymmetry": 0.08}, "F3": {"Vzz_1e21_V_per_m2": 9.88, "asymmetry": 0.38}}}, "ground_state": {"method": "r²SCAN+U", "program": "our DFT code", "energy_above_hull_meV_per_atom": 2, "magnetic_order": "antiferromagnetic"}, "notes_on_the_results": {"notes": ["By Löwdin's projections, Ga's p orbital along the axis of Vzz holds 0.37 electrons, and the two across it 0.38 each on average. These counts move charge from anions to cations, so they compare only between sites with like neighbours, and to about 0.03 electron. In our tests an imbalance of under 0.2 electron followed the gradient poorly.", "Where the asymmetry is near 1, Vzz's sign and axis say little."]}, "run_times": {"this_property": ["Our DFT code, r²SCAN+U single point with electric field gradients (22 atoms, 5×5×5 k-mesh, spin-polarised): 31 s on 16 vCPUs (AMD EPYC).", "Our DFT code, r²SCAN+U single point (22 atoms, 5×5×5 k-mesh, spin-polarised): 49 s on 16 vCPUs (AMD EPYC).", "Together these used 21 vCPU-minutes."]}}